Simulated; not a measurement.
{"formula": "K4Bi2O5", "space_group": "P-1", "property": "relaxed structure and formation energy", "method": {"name": "r²SCAN", "program": "dft", "known_error": "On oxides and halides in our tests, it missed measured formation enthalpies by 0.07 eV per atom and volumes by 1% on average. Its competing phases and elements may have used any of our builds. Put on one zero, their energies agreed within 0.13 meV per atom in nine of ten, but about one magnetic run in fifty ended in another state."}, "notes": ["A learned potential took the relaxation's first steps, and DFT finished it. No distortion of lower symmetry was looked for, except any that an order of spins or orbitals brings, so the crystal may be unstable against one.", "The values with spin–orbit coupling rest on a further run, with no atom moved. All the others leave it out. In our tests on four compounds of Pb, formation energies lay 0.12 eV per atom below measured enthalpies on average without the coupling, and 0.03 below with it.", "The hull is built from a list of measured and predicted phases of these elements, in the same method. Most of those were relaxed by a learned potential and then loosely by DFT, which in a few left the potential's cell as it was.", "Without spin–orbit coupling, which lowers free atoms of Tl, Pb, Bi and Po, the cohesive energy is too high.", "A label such as K1 counts that element's sites, in the structure's order.", "The formation energy is relative to bcc K, rhombohedral Bi and O₂ molecules.", "Our list of phases has no other structure of this formula, so none was compared."], "structure": {"cell": {"a": 5.702, "b": 9.52, "c": 9.787, "alpha": 106.47, "beta": 105.15, "gamma": 106.38}, "sites": [["K", "2i", 0.1008, 0.0079, 0.1847], ["K", "2i", 0.1077, 0.7009, 0.543], ["K", "2i", 0.1298, 0.3784, 0.8665], ["K", "2i", 0.3764, 0.7862, 0.9511], ["Bi", "2i", 0.3579, 0.4569, 0.2703], ["Bi", "2i", 0.3966, 0.1175, 0.6246], ["O", "2i", 0.1507, 0.2491, 0.0796], ["O", "2i", 0.2472, 0.8832, 0.3918], ["O", "2i", 0.2743, 0.5413, 0.6995], ["O", "2i", 0.3711, 0.9945, 0.7637], ["O", "2i", 0.3803, 0.6273, 0.1679]], "relaxed_in": "r²SCAN", "before_relaxation": {"source": "a calculated one from the Materials Project", "space_group": "P-1", "cell": {"a": 5.672, "b": 9.545, "c": 9.806, "alpha": 106.7, "beta": 104.96, "gamma": 106.16}, "sites": [["K", "2i", 0.1007, 0.0082, 0.1836], ["K", "2i", 0.1092, 0.7017, 0.5436], ["K", "2i", 0.1299, 0.3776, 0.8675], ["K", "2i", 0.377, 0.7862, 0.9511], ["Bi", "2i", 0.3596, 0.4586, 0.2714], ["Bi", "2i", 0.3953, 0.1168, 0.6244], ["O", "2i", 0.1505, 0.2491, 0.0805], ["O", "2i", 0.2439, 0.8853, 0.3928], ["O", "2i", 0.268, 0.5401, 0.6993], ["O", "2i", 0.3708, 0.9935, 0.7644], ["O", "2i", 0.3808, 0.6284, 0.168]]}}, "values": {"formation_energy_eV_per_atom": -1.508, "energy_above_hull_meV_per_atom": 3, "cohesive_energy_eV_per_atom": 3.52, "band_gap_eV": 3.01, "gap_is_direct": false, "least_direct_gap_eV": 3.15, "density_g_per_cm3": 4.79, "volume_Å3_per_atom": 20.63, "magnetic_order": "none", "formation_energy_with_spin_orbit_eV_per_atom": -1.449, "band_gap_with_spin_orbit_eV": 3.03, "least_direct_gap_with_spin_orbit_eV": 3.06, "dimensions_of_bonding": 3, "is_polar": false, "nearest_neighbours_Å": {"Bi–O": 2.03, "K–O": 2.63}, "neighbours": {"K1": "5 O at 2.69 to 2.93 Å [distorted KO₅ square pyramid]", "K2": "4 O at 2.63 to 2.69 Å [KO₄, with angles of 76 to 159°]", "K3": "6 O at 2.68 to 2.91 Å", "K4": "6 O at 2.66 to 3.06 Å [KO₆ octahedron, uneven bonds, angles 68 to 101°]", "Bi1": "3 O (1 at 2.03, 1 at 2.06 and 1 at 2.13 Å) [BiO₃ trigonal pyramid]", "Bi2": "4 O (2 at 2.04 to 2.08 and 2 at 2.40 to 2.43 Å, the nearest two 98° apart) [BiO₄, all to one side, with angles of 79 to 167°]", "O1 and O4": "1 Bi at 2.04 to 2.06 Å and 5 K at 2.67 to 3.06 Å", "O2": "2 Bi at 2.08 and 2.43 Å and 3 K (1 at 2.67, 1 at 2.69 and 1 at 2.79 Å)", "O3": "1 Bi at 2.03 Å and 4 K (1 at 2.63, 2 at 2.66 and 1 at 2.68 Å)", "O5": "2 Bi at 2.13 and 2.40 Å (106° apart) and 4 K at 2.82 to 2.93 Å"}, "shortest_distances_of_other_pairs_Å": {"K–K": 3.37, "Bi–Bi": 3.5, "K–Bi": 3.59}, "lowest_mixture_of_other_formulas": [{"formula": "K3BiO3", "space_group": "I-43m", "share_of_atoms": 0.636, "formation_energy_eV_per_atom": -1.521, "structure_is_from": "the Materials Project"}, {"formula": "KBiO2", "space_group": "C2/c", "share_of_atoms": 0.364, "formation_energy_eV_per_atom": -1.496, "structure_is_from": "the Materials Project"}], "energy_above_that_mixture_meV_per_atom": 3}, "notes_on_the_results": {"notes": ["Through its 3 O, Bi1 shares a corner with 1 Bi (Bi–O–Bi 106°). Through its 4 O, Bi2 shares an edge with 1 Bi, and a corner with 1 Bi (Bi–O–Bi 106°). That count leaves out K.", "The relaxed crystal is itself among the listed phases, one from the Materials Project, and the Materials Project or the COD lists a sample in its space group.", "No moments survive from a start with parallel spins.", "The band gap is indirect, from a point near k = (0.45, −0.53, 0.16) to the zone-boundary point k = (0, 0, 0.5). The least direct gap lies at the zone-boundary point k = (0.5, 0, 0). Here k is in the reciprocal axes of the conventional cell.", "Without spin–orbit coupling, a wide gap in r²SCAN of an oxide of Bi is typically within about 10% of the measured edge of absorption."]}, "run_times": {"relaxation_and_ground_state": ["The learned potential PET-MAD, first guess at the structure, which DFT may not use (22 atoms): 11 s on 4 vCPUs (Intel Xeon).", "r²SCAN single point, 2 runs (22 atoms): 14 s (24 k-points, spin-polarised) and 17 s (96 k-points) on 16 vCPUs (AMD EPYC).", "r²SCAN single point (22 atoms, 12 k-points): 13 s on 4 vCPUs (AMD EPYC).", "r²SCAN relaxation (22 atoms, 24 k-points, 6 steps): 14 s on 16 vCPUs (AMD EPYC).", "r²SCAN single point with band energies, 2 runs (22 atoms, 24 k-points): 12 s (bands at 59 k-points) and 15 s (bands at 113 k-points) on 16 vCPUs (AMD EPYC).", "r²SCAN+SOC single point with band energies (22 atoms, 12 k-points, bands at 14 k-points): 21 s on 16 vCPUs (AMD EPYC).", "Together these used 26 vCPU-minutes."]}}